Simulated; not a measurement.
{"formula": "LaZnInSe3", "space_group": "P2_1/m", "property": "electric field gradients and quadrupole couplings", "method": {"name": "r²SCAN+rVV10", "program": "dft", "known_error": "In our tests on 74 crystals, 83 quadrupole couplings of various elements lay typically 10% from the measured ones, and within 25% four times in five, though small ones can be far off."}, "notes": ["The gradients are for atoms at rest. Vzz is the tensor's principal value of largest size. A coupling is the size of eQVzz/h, for the isotope's tabulated quadrupole moment Q (Stone, IAEA, INDC(NDS)-0833, 2021). A site's number counts its element's sites in the structure's order.", "Spin–orbit coupling is left out, which can move the gradients at and beside In. In our tests it moved some heavy elements' by next to nothing, and Bi's in Bi₂Se₃ by over half.", "The remaining notes are on the crystal's structure and ground state.", "The gap in r²SCAN+rVV10 is typically 20 to 30% too narrow, by our tests."], "caution": "Some of these results are doubtful; see the notes after them.", "values": {"sites": {"La": {"Vzz_1e21_V_per_m2": -7.16, "asymmetry": 0.53, "isotope": "139La", "quadrupole_coupling_size_MHz": 35.7, "highest_NQR_line_MHz": 7.42}, "Zn": {"Vzz_1e21_V_per_m2": 2.27, "asymmetry": 0.28, "isotope": "67Zn", "quadrupole_coupling_size_MHz": 6.7, "highest_NQR_line_MHz": 1.98}, "In": {"Vzz_1e21_V_per_m2": -5.7, "asymmetry": 0.89, "Vzz_axis": "at 46° to its shortest bond (to Se)", "isotope": "115In", "quadrupole_coupling_size_MHz": 106, "highest_NQR_line_MHz": 16.5}, "Se1": {"Vzz_1e21_V_per_m2": -7.99, "asymmetry": 0.17}, "Se2": {"Vzz_1e21_V_per_m2": -6.64, "asymmetry": 0.8}, "Se3": {"Vzz_1e21_V_per_m2": 10.5, "asymmetry": 0.24}}}, "structure": {"cell": {"a": 7.761, "b": 4.234, "c": 9.996, "beta": 99.1}, "sites": [["La", "2e", 0.2642, 0.25, 0.0857], ["Zn", "2e", 0.5384, 0.25, 0.6177], ["In", "2e", 0.8936, 0.25, 0.3414], ["Se", "2e", -0.0157, 0.25, 0.8402], ["Se", "2e", 0.3025, 0.25, 0.4156], ["Se", "2e", 0.459, 0.25, 0.8416]], "relaxed_in": "r²SCAN+rVV10", "starting_structure": "a calculated one from the Open Quantum Materials Database"}, "ground_state": {"method": "r²SCAN+rVV10", "program": "dft", "energy_above_hull_meV_per_atom": 95, "magnetic_order": "none"}, "notes_on_the_results": {"notes": ["By Löwdin's projections, In's p orbital along the axis of Vzz holds 0.43 electrons, and the two across it 0.32 each on average. These counts move charge from anions to cations, so they compare only between sites with like neighbours, and to about 0.03 electron. In our tests an imbalance of under 0.2 electron followed the gradient poorly.", "Where the asymmetry is near 1, Vzz's sign and axis say little.", "The remaining notes are on the crystal's structure and ground state.", "The crystal's relaxation moved far from the starting structure."]}, "run_times": {"this_property": ["r²SCAN+rVV10 single point with electric field gradients (12 atoms, 120 k-points): 21 s on 16 vCPUs (Intel Xeon).", "r²SCAN+rVV10 single point (12 atoms, 120 k-points): 26 s on 16 vCPUs (Intel Xeon).", "Together these used 13 vCPU-minutes."]}}